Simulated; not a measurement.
{"formula": "Y3Co4B4C3", "space_group": "I4/mmm", "property": "altermagnetism and spin splitting", "method": {"name": "r²SCAN", "program": "dft", "known_error": "Its classing of a given order agreed with a second analysis for all 137 antiferromagnets in our tests, so it is as sure as the calculated order and structure."}, "notes": ["The remaining notes are on the crystal's structure and ground state.", "r²SCAN puts the magnetic metals Cr, Fe and Co too low in energy beside many of their compounds, so one that has been made can seem unstable, most of all where that element is among its competing phases.", "r²SCAN can give a metal moments that are too large, or that the real one lacks, and can choose the wrong order."], "structure": {"cell": {"a": 3.52, "c": 25.98}, "sites": [["Y", "2a", 0, 0, 0], ["Y", "4e", 0, 0, 0.2986], ["Co", "8g", 0, 0.5, 0.1009], ["B", "4e", 0, 0, 0.1461], ["B", "4e", 0, 0, 0.4424], ["C", "2b", 0, 0, 0.5], ["C", "4e", 0, 0, 0.204]], "relaxed_in": "r²SCAN", "starting_structure": "a calculated one from the Open Quantum Materials Database"}, "values": {"is_altermagnet": false, "largest_spin_moment_within_a_sphere_μB": 1.1}, "ground_state": {"method": "r²SCAN", "program": "dft", "energy_above_hull_meV_per_atom": 58, "magnetic_order": "antiferromagnetic"}, "notes_on_the_results": {"notes": ["In the calculated order, spins are parallel out to 4.98 Å, and opposed in all of the Co–Co pairs at 5.24 Å and in none at 5.57 Å. The real crystal's pattern can be another.", "It isn't an altermagnet, since an inversion takes one spin's atoms to the other's, which makes the two spins' bands the same at every k-point. None of the orders that were searched is one."]}}